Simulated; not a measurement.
{"property": "core-level binding energies and their shifts (XPS)", "surface": "bare β-Ga₂O₃(010)", "species": "H2S (hydrogen sulfide), after a reaction on the surface. It is split into SH (bonded to the surface's Ga) and H (bonded to the surface's O). Within the adsorbate 1 S–H bond opened. Within the slab 1 Ga–O bond formed.", "structure_from": "r²SCAN+rVV10 in our DFT code relaxed it, after a search with a learned potential. That search was for the whole adsorbate and met this product on the way, so other products may lie lower, and the barrier to it wasn't calculated. In that functional it lies at -2.76 eV from the clean slab and the free adsorbate.", "series": ["Core levels of the products of the adsorption of the hydrides of Si, P, S and Cl on bare β-Ga₂O₃(010), changing the element", "Core levels of the products of the adsorption of H2S on bare oxides, changing the oxide", "Core levels of the products of the adsorption of H2S on β-Ga₂O₃(010), changing how the surface is ended"], "slab": "The slab was cut from the bulk crystal, with 6 planes, of which the lowest 2 are held. Its back is bare and relaxed. Here its cell has 48 Ga, 72 O, S and 2 H in all, on 1.37 nm², which makes 0.73 of the added species per nm². The clean face is metastable, as a rearranged form of a slab of 120 atoms lies about 1.2 eV lower in r²SCAN+rVV10.", "definition": "A binding energy is the energy that takes one electron out of that atom's core shell, with the other electrons relaxed and the nuclei held, as in the main line of an X-ray photoelectron spectrum (XPS). It counts from the clean face's vacuum level, with the substrate's own lines held where they are on the clean face, as spectra are aligned in practice. A measured spectrum counts from the sample's Fermi level, and so lies several eV lower, so it's the distances between the lines here, the substrate's included, that compare with one. A shift is this line less the other, so that a positive one is a higher binding energy. Its initial-state part is the change in the depth of the shell's Kohn–Sham level without a hole, and its final-state part is the rest, which is negative where the hole is better screened. Satellites, multiplets and vibrations are left out.", "method": "Plane-wave PAW DFT in VASP 6.6.1, in r²SCAN, HSE06 and PBEsol, all on that one structure, with a cutoff of 450 eV, real-space projectors, Gaussian smearing of 0.05 eV, the Γ point, and the Coulomb kernel cut off across the vacuum. The PAW files are Ga_d, O, S_GW and H. Each energy is the difference of two self-consistent total energies, with and without the hole (ΔSCF). The hole is spherical and has no spin, and the rest of the core is frozen. The runs have no spin. The electron leaves the slab. Our own classical correction turns the thin slab, with a hole in every cell, into a thick solid with one hole. It treats the hole as a charge in a layered dielectric (after Komsa and Pasquarello, Phys. Rev. Lett. 110, 095505, 2013), whose permittivity is the slab's own answer to a field in r²SCAN. With a hole the bands' fillings are held, with few or no empty bands, so VASP's warnings of too few bands and of their order are expected. The energy is minimised until a step gains under 3 meV, or for at most 16 steps (twice, if those still gain over 30), in PBEsol from the ground state's orbitals, and then in each other functional from the last one's. That aims at the state which grows out of the ground state, though where the hole pulls an empty level down, electrons can drift into it. Charges are Bader's, from critic2, and count the hole's own. They're only a rough guide to a shift, since a hole makes its atom's basin swell, and the border between two atoms of one element moves easily. So a species' gain of Bader electrons overstates what the hole draws from the slab, most of all where its atom is bonded to the surface. A bond here is a distance within about 0.4 Å of the sum of two covalent radii.", "scale": "The calculation gives only differences, so each functional is made to match one measured line of each element, which no shift depends on: S 2p3/2 at 170.2 eV in H2S gas (as given by Jolly, 1980); Ga 2p3/2 at 1116.4 eV from the Fermi level in gallium (as given by the X-Ray Data Booklet), with HSE06 made to match r²SCAN on GaMe3 gas instead; O 1s at 539.9 eV in H2O gas (as given by Ozaki et al., 2016). ", "known_errors": "Our lab check was on OH, water and small molecules on oxides, half of them on TiO₂. r²SCAN missed 14 measured shifts between two lines of one element in one sample by 0.30 eV on average, or 11% of their mean size (HSE06 by 0.31 eV and PBEsol by 0.29 eV), and by 1.1 at most, and had the right sign in 14 of the 14 of 0.2 eV or more. It missed 4 distances between lines of unlike elements by 0.34 eV on average, or 0.16% (HSE06 by 0.26 eV and PBEsol by 0.53 eV), and by 0.5 at most. That met our own marks. It had no case like this one, with such a species on this sort of substrate, so these values' errors may be larger. The scale of Ga is set in a metallic crystal, and carries over to other materials less well. On such scales r²SCAN's binding energies of gases were off from measurements by -0.1 to +0.1 eV for Sn, -1.2 to -0.3 eV for Ti, -1.1 to -0.3 eV for Cr, +0.3 to +0.4 eV for Fe and +0.2 to +0.9 eV for Co (at most 0.3%), and no other element was tested. A distance between such a line and another element's has that error too, and shifts between like compounds should be surer. On the molecules by which we chose the PAW files, r²SCAN's shifts differed on average from those of all-electron PySCF, whose whole core relaxes, by 0.29 eV for S (6%; 6 molecules; 0.05 eV in the final-state part alone), 0.04 eV for Ga (2%; 4 molecules; 0.29 eV in the final-state part alone) and 0.03 eV for O (2%; 8 molecules; 0.05 eV in the final-state part alone). In tests on a few insulators and semiconductors, a line moved by 0.03 eV on average and 0.16 at most with the holes twice as far apart, at the same coverage (21 holes, in PBEsol); by 0.03 eV on average and 0.10 at most with a thicker slab (9 holes, in PBEsol); by 0.01 eV on average and 0.08 at most with a finer k-mesh (15 holes, in PBEsol); by 0.03 eV on average and 0.13 at most with a cutoff of 600 eV and exact projectors (9 holes, in r²SCAN). Between our thin slabs of one compound, the distance of the substrate's own lines from each other varies by up to about 0.4 eV (0.7 in SrTiO₃). No shift of a surface species from a free molecule was checked against measurements, and such a one also has the error of the face's vacuum level. The lines are for this coverage, and include the field of the species in the other cells. In three PBEsol tests outside metals, a quarter of the coverage moved a line by 0.14 to 0.37 eV, or 14 to 27% of the species' change to the vacuum level. A line also depends on its structure: bonds 0.02 Å shorter moved one molecule's Hf 4f by 0.22 eV.", "substrate": {"about": "Its own lines are of a hole on one atom near the clean slab's middle, which is only 4 Å under its outermost atoms, moved by their initial-state shifts to the mean of that element's atoms there.", "binding_energy_eV": {"Ga 2p3/2": {"r²SCAN": 1123.11, "HSE06": 1123.21, "PBEsol": 1122.89}, "O 1s": {"r²SCAN": 536.34, "HSE06": 536.29, "PBEsol": 536.42}}, "standard_deviation_of_those_atoms'_levels_in_r²SCAN_eV": {"Ga": 0.11, "O": 0.21}, "electronic_permittivity_in_the_slab's_middle_in_r²SCAN": 4.0, "change_of_the_vacuum_level_from_the_clean_face's_in_r²SCAN_eV": -0.32}, "lines": [{"line": "S 2p3/2", "atom": "S1", "which_is": "S in SH, bonded to H, and to 2 Ga of the surface", "atoms_like_it_with_itself": 1, "bond_lengths_ang": {"H": [1.35], "surface Ga": [2.34, 2.41]}, "height_over_the_clean_face's_outermost_heavy_atom_ang": 1.6, "binding_energy_eV": {"r²SCAN": 168.97, "HSE06": 169.0, "PBEsol": 168.98}, "shifts": [{"from": "free H2S's S bonded to 2 H", "eV": {"r²SCAN": -1.23, "HSE06": -1.2, "PBEsol": -1.22}, "initial-state_part_in_r²SCAN_eV": 1.26, "final-state_part_in_r²SCAN_eV": -2.49}], "in_r²SCAN": {"bader_charge_without_and_with_the_hole_e": [-0.47, -0.29], "species'_gain_of_bader_electrons_with_the_hole": 0.45, "correction_for_the_hole's_images_already_included_eV": 2.31}}, {"line": "Ga 2p3/2", "atom": "Ga2", "which_is": "surface Ga bonded to 3 O, and to S of the species", "atoms_like_it_with_itself": 2, "bond_lengths_ang": {"O": [1.77, 1.87, 1.87], "species S": [2.34]}, "height_over_the_clean_face's_outermost_heavy_atom_ang": 0.0, "binding_energy_eV": {"r²SCAN": 1123.05, "HSE06": 1123.12, "PBEsol": 1122.89}, "shifts": [{"from": "the substrate's own line", "eV": {"r²SCAN": -0.06, "HSE06": -0.09, "PBEsol": 0.0}, "initial-state_part_in_r²SCAN_eV": 0.11, "final-state_part_in_r²SCAN_eV": -0.17}], "in_r²SCAN": {"bader_charge_without_and_with_the_hole_e": [1.77, 2.1], "correction_for_the_hole's_images_already_included_eV": 2.18}}, {"line": "O 1s", "atom": "O3", "which_is": "surface O bonded to H and 2 Ga", "atoms_like_it_with_itself": 1, "bond_lengths_ang": {"H": [0.96], "Ga": [1.83, 2.05]}, "height_over_the_clean_face's_outermost_heavy_atom_ang": -0.1, "binding_energy_eV": {"r²SCAN": 538.53, "HSE06": 538.5, "PBEsol": 538.46}, "shifts": [{"from": "the substrate's own line", "eV": {"r²SCAN": 2.18, "HSE06": 2.21, "PBEsol": 2.04}, "initial-state_part_in_r²SCAN_eV": 1.33, "final-state_part_in_r²SCAN_eV": 0.85}], "in_r²SCAN": {"bader_charge_without_and_with_the_hole_e": [-1.29, -0.8], "correction_for_the_hole's_images_already_included_eV": 2.15}}, {"line": "O 1s", "atom": "O4", "which_is": "surface O bonded to 4 Ga", "atoms_like_it_with_itself": 1, "bond_lengths_ang": {"Ga": [1.92, 1.99, 2.12, 2.12]}, "height_over_the_clean_face's_outermost_heavy_atom_ang": -1.6, "binding_energy_eV": {"r²SCAN": 536.83, "HSE06": 536.79, "PBEsol": 536.9}, "shifts": [{"from": "the substrate's own line", "eV": {"r²SCAN": 0.49, "HSE06": 0.5, "PBEsol": 0.48}, "initial-state_part_in_r²SCAN_eV": 0.77, "final-state_part_in_r²SCAN_eV": -0.28}], "in_r²SCAN": {"bader_charge_without_and_with_the_hole_e": [-1.3, -0.82], "correction_for_the_hole's_images_already_included_eV": 2.05}}, {"line": "Ga 2p3/2", "atom": "Ga5", "which_is": "surface Ga bonded to 4 O", "atoms_like_it_with_itself": 1, "bond_lengths_ang": {"O": [1.8, 1.83, 1.83, 2.12]}, "height_over_the_clean_face's_outermost_heavy_atom_ang": -0.7, "binding_energy_eV": {"r²SCAN": 1124.09, "HSE06": 1124.22, "PBEsol": 1123.84}, "shifts": [{"from": "the substrate's own line", "eV": {"r²SCAN": 0.99, "HSE06": 1.0, "PBEsol": 0.94}, "initial-state_part_in_r²SCAN_eV": 0.99, "final-state_part_in_r²SCAN_eV": 0.0}], "in_r²SCAN": {"bader_charge_without_and_with_the_hole_e": [1.87, 2.23], "correction_for_the_hole's_images_already_included_eV": 2.08}}], "agreement_of_the_functionals": {"shifts_whose_sign_they_agree_on": 4, "shifts_whose_sign_they_disagree_on": 0, "other_shifts_within_0.1_eV_of_zero_in_one_or_more": 1, "their_mean_span": "0.07 eV, or 8% of the shifts' mean size"}, "clean_face's_top_atoms'_binding_energies_in_r²SCAN_eV": ["O bonded to 2 Ga, 0.0 Å deep: 535.48", "Ga bonded to 3 O, 0.4 Å deep: 1123.61", "O bonded to 3 Ga, 0.0 Å deep: 536.66", "Ga bonded to 4 O, 0.4 Å deep: 1123.31", "Ga bonded to 6 O, 1.5 Å deep: 1123.10", "O bonded to 4 Ga, 1.7 Å deep: 536.50", "Ga bonded to 4 O, 1.5 Å deep: 1122.93", "O bonded to 3 Ga, 1.7 Å deep: 536.18"], "structure": {"about": "In Å, with z along the outward normal. The atoms with lines are numbered, and the rest of the species and the slab's nearest atoms follow.", "cell_ang": [[11.595, 0.0, 0.0], [-2.913, 11.854, 0.0], [0.0, 0.0, 20.0]], "atoms": ["S1 0.00 0.00 0.00", "Ga2 1.26 1.07 -1.65", "O3 -2.79 2.11 -1.71", "O4 -4.46 3.72 -3.21", "Ga5 -4.49 1.81 -2.32", "H 0.73 -1.13 0.12", "H -2.47 1.73 -0.89", "O 2.83 1.87 -1.55", "O -6.03 2.35 -1.55", "O -4.43 0.20 -3.20", "O 1.31 0.00 -3.19", "O -0.15 2.30 -1.78", "Ga -2.95 4.90 -3.13", "Ga -5.96 4.16 -1.99", "Ga -1.45 1.89 -3.24", "Ga -5.73 3.96 -4.90", "O 0.09 -2.38 -1.77", "Ga -1.28 -1.15 -1.68", "Ga -4.35 0.98 -4.89", "O -5.89 2.05 -4.82", "O -1.40 3.87 -3.38", "O 2.74 -1.96 -1.64", "O -7.28 3.82 -3.30", "O -2.76 1.89 -4.72", "O -5.87 5.85 -4.70", "O -1.35 -0.01 -3.18", "O -5.81 5.88 -1.66", "O -2.92 5.86 -4.73", "Ga 3.95 1.86 -2.98", "Ga 1.41 0.97 -4.76"]}, "run_times": ["the ground state of a slab in VASP, in PBEsol and then r²SCAN and then HSE06, with its answer to a field (123 atoms): 3,002 s on 16 vCPUs (AMD EPYC).", "a core hole of a slab in VASP, in PBEsol and then r²SCAN and then HSE06, 5 runs (123 atoms): 1,327 to 2,252 s each on 16 vCPUs (AMD EPYC, Intel Xeon)."]}